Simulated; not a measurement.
{"step": "SiFCH3* → CH3* + SiF*", "face": "W(110)", "about": "Part of a network of reactions for the thermal atomic layer deposition of W on itself. The slab was cut from the crystal at rev-vdW-DF2's lattice (a = 3.172 Å), and is 6.7 Å thick, with its lowest 50% of atoms held. In rev-vdW-DF2's tests of this slab with Cl, CO and an adatom, a finer k-mesh than the energies' moved an energy of adsorption by up to 0.04 eV (2.1%), a wider cell (where the site was the same) by 0.010 eV (0.5%), and more held layers by 0.02 eV (0.8%), where the percentages are of those energies' mean size.", "method": "Plane-wave PAW DFT in our DFT code. rev-vdW-DF2 made the structures and vibrations, from starts that learned potentials proposed, and r²SCAN+rVV10, optB88-vdW and RPBE are single points on those structures. optB88-vdW is close kin to rev-vdW-DF2, so their agreement shows little, and RPBE has no dispersion, so it binds large fragments too weakly. A star marks what is adsorbed. Each fragment is alone in its cell on a clean face, where a film that grows is crowded and rough. Energies are electronic, with no zero-point energy unless they say so. The slab is W64, with its lowest 32 atoms held, in a cell of 1.14 nm² by 25 Å, with a dipole correction. Its k-mesh is 3×3 for structures and 3×3 for energies, which are extrapolated from a Gaussian smearing of 0.2 eV. Each energy had a search for lower electronic states. rev-vdW-DF2's also tested for a magnet, and the other methods have spin only where it found one. Wavenumbers are with the slab held still, so by the reduced mass the stretch of a bond to one of its atoms is too low, by up to about half where that atom is much the lighter. Reactants and products are each at their lowest found, and apart, from runs that aren't among those timed here. Atoms count as bonded within 1.22 times the sum of their covalent radii plus 0.1 Å, and hollows of different stacking aren't told apart.", "search": "The learned potential PET-MAD began 18 scans and 40 guesses with the bonds half made, and refined the lowest, which it also tried at 24 other places. Another learned potential climbed from 32 copies of the lowest tops. DFT tried 4 of the lowest paths, and a lower one may exist. Moves between sites and conformers are taken to be faster than the step. One calculator jumped between all these structures, which is the likely cause of any warning on its trajectory's energy.", "known_errors": ["Against 15 barriers of small molecules on Ru, Rh, Ir and NiAl, derived from measurements (three are those of functionals that match molecular beams, one of them RPBE), the mean absolute error was 0.41 eV (46% of the mean size) in rev-vdW-DF2, 0.50 (55%) in r²SCAN+rVV10, 0.35 (39%) in optB88-vdW and 0.16 (18%) in RPBE. On average rev-vdW-DF2 put the 7 from the gas 0.56 eV (77%) too low, the 5 splittings on the surface 0.29 eV (31%) too low and the 3 recombinations 0.28 eV (22%) too high. In rev-vdW-DF2, 29 differences between them of over 0.2 eV (0.87 on average) were 58% off, and 86% had the right sign. So rev-vdW-DF2 missed our pass mark (0.2 eV and 25%, with differences under 50% off and 85% right in sign). RPBE met it. Trends between faces are barely tested. No measured case had a halogen, a precursor or a large ligand, or was on Mo or a silicide.", "A random 162 steps were searched again on PET-MAD alone, about three times as hard and from another seed. In rev-vdW-DF2 its top was over 0.1 eV lower (about 14% of a typical barrier) in 24, and that much higher in 11. Only 10 of the lower ones were converged saddles that lead to the products, and those were at most 0.5 eV lower.", "As a test of the program alone, VASP made r²SCAN+rVV10 single points on the same structures for 1099 steps of smaller fragments without spin. Its barriers differed from our DFT code's by a mean 0.004 eV (0.6% of their mean size), and by at most 0.03."], "outcome": "The top is a saddle that was converged on DFT's forces, with a negative curvature along its mode. DFT relaxations from its two sides gave the structures before and after it. Those could stop at 0.05 eV/Å, so either may be a shelf and no true minimum.", "top_above_the_reactants_eV": {"rev-vdW-DF2": 0.34, "r²SCAN+rVV10": 0.32, "optB88-vdW": 0.38, "RPBE": 0.4, "range": "0.08 eV, 22% of their mean size (0.06 eV without RPBE)"}, "reaction_energy_eV": {"rev-vdW-DF2": -0.8, "r²SCAN+rVV10": -0.97, "optB88-vdW": -0.66, "RPBE": -0.64, "range": "0.33 eV, 43% of their mean size (0.31 eV without RPBE)", "signs": "agree"}, "rates": {"about": "By transition-state theory, at kT/h over the highest in free energy of the top and the two sides, with no tunnelling, diffusion or count of equivalent paths. Where two fragments meet, a constant is per site, and is to be multiplied by both coverages. The adsorbate's atoms vibrate harmonically on a rigid slab, with imaginary modes and those under 50 cm⁻¹ raised to that, which understates the entropy of what is loosely bound.", "°C": [200, 300, 400], "forward": {"rev-vdW-DF2_zero_point_change_to_the_top_eV": -0.03, "rev-vdW-DF2_prefactor_over_the_top_at_300_°C_per_s": "2.7e+12", "log10_rate_constant_per_s": {"rev-vdW-DF2": [9.2, 9.8, 10.2], "r²SCAN+rVV10": [9.3, 9.9, 10.3], "optB88-vdW": [8.7, 9.4, 9.8], "RPBE": [8.5, 9.2, 9.7], "range": [0.8, 0.7, 0.6], "range_without_RPBE": [0.6, 0.5, 0.5]}}, "backward": {"rev-vdW-DF2_zero_point_change_to_the_top_eV": 0.03, "rev-vdW-DF2_prefactor_over_the_top_at_300_°C_per_s": "1.4e+13", "log10_rate_constant_per_s": {"rev-vdW-DF2": [0.7, 2.9, 4.5], "r²SCAN+rVV10": [-1.0, 1.5, 3.3], "optB88-vdW": [1.6, 3.7, 5.1], "RPBE": [1.7, 3.7, 5.2], "range": [2.7, 2.2, 1.9], "range_without_RPBE": [2.6, 2.2, 1.8]}}}, "in_rev-vdW-DF2": {"apart": {"SiFCH3*": "Si to 4 W; F to 1 W", "CH3*": "C to 3 W", "SiF*": "Si to 4 W"}, "along_the_path": {"before": {"eV_against_the_top_on_the_structures_mesh": -0.25, "parting_C1–Si5_Å": 1.92, "bonded": "Si to 4 W"}, "top": {"eV_against_the_top_on_the_structures_mesh": 0.0, "parting_C1–Si5_Å": 2.33, "bonded": "C to 1 W; Si to 4 W"}, "after": {"eV_against_the_top_on_the_structures_mesh": -1.12, "parting_C1–Si5_Å": 3.85, "bonded": "C to 3 W; Si to 4 W"}}, "at_the_top": {"bonds_to_the_slab_Å": {"C1–W(s)": [2.37], "Si5–W(s)": [2.48, 2.48, 2.62, 2.96]}, "own_bonds_Å": {"C1–H2": 1.1, "C1–H3": 1.1, "C1–H4": 1.1, "C1–Si5": 2.33, "Si5–F6": 1.61}, "bader_charge_e": -0.45, "bader_charges_e": {"C1": -0.49, "H2": 0.03, "H3": 0.03, "H4": 0.03, "Si5": 0.81, "F6": -0.86}, "work_function_eV": {"clean": 5.02, "with_it": 5.11}, "d_band_centre_of_the_bonded_atoms_when_clean_eV": 0.0, "largest_move_of_a_slab_atom_Å": 0.2, "wavenumbers_cm-1": "271i 94 122 128 160 218 241 285 335 484 707 842 1157 1370 1383 2892 2976 3035", "structure_Å": "C1 0.00 0.00 2.56; H2 0.34 0.87 3.14; H3 -0.71 -0.59 3.15; H4 0.89 -0.64 2.44; Si5 -1.80 1.27 1.80; F6 -2.14 1.51 3.36; W(s) -0.11 0.07 0.20; W(s) -2.92 0.01 -0.02; W(s) -3.76 2.65 0.06; W(s) -0.98 2.74 -0.02"}}, "run_times": ["a search for a fragment's poses with the learned potential PET-MAD (70 atoms): 400 s on 16 vCPUs (AMD EPYC).", "a search for a step's saddles with the learned potential PET-MAD (70 atoms): 730 s on 16 vCPUs (AMD EPYC).", "rev-vdW-DF2 search for a saddle and its ends in our DFT code, with the learned potential PET-MAD choosing the steps, 2 runs (70 atoms): 746 to 2,993 s each on 16 vCPUs (AMD EPYC, Intel Xeon).", "rev-vdW-DF2 relaxation of a slab in our DFT code (64 atoms): 78 s on 16 vCPUs (Intel Xeon).", "rev-vdW-DF2 single point on a slab in our DFT code, with a search for lower electronic states, 3 runs (64 to 70 atoms): 122 to 431 s each on 16 vCPUs (AMD EPYC, Intel Xeon).", "r²SCAN+rVV10 single point on a slab in our DFT code, with a search for lower electronic states, 2 runs (64 to 70 atoms): 151 to 286 s each on 16 vCPUs (AMD EPYC).", "optB88-vdW single point on a slab in our DFT code, with a search for lower electronic states, 2 runs (64 to 70 atoms): 45 to 83 s each on 16 vCPUs (AMD EPYC, Intel Xeon).", "RPBE single point on a slab in our DFT code, with a search for lower electronic states, 2 runs (64 to 70 atoms): 29 to 202 s each on 16 vCPUs (AMD EPYC, Intel Xeon).", "searches for saddles and their ends with a learned potential, and not DFT (70 atoms): 24 s on one shared H100.", "rev-vdW-DF2 force constants of an adsorbate by finite differences in our DFT code (70 atoms): 4,243 s on 16 vCPUs (Intel Xeon)."]}